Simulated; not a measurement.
{"formula": "Tl3YAc2Se6", "space_group": "C2/m", "property": "Bader charges", "method": {"name": "r²SCAN+rVV10, with Bader's analysis of the density", "program": "our DFT code", "known_error": "In our tests on over 100 crystals, our DFT code's and VASP's mean charges of an element differed by 0.01 e in the median, and by about 0.3 e at most, in perchlorates, where our DFT code's match a calculation with all the electrons."}, "notes": ["A Bader charge is not an oxidation state: in a salt it's usually smaller, and in an alloy it also counts how the atoms share the space.", "Our own script averages the atoms' charges, and gives any maximum of the density on a bond between two like atoms of a non-metal or metalloid to those atoms.", "The values leave out spin–orbit coupling.", "The remaining notes are on the crystal's structure and ground state.", "The gap in r²SCAN+rVV10 is typically 20 to 30% too narrow, by our tests."], "structure": {"cell": {"a": 7.647, "b": 13.214, "c": 8.021, "beta": 108.44}, "sites": [["Tl", "2a", 0, 0, 0], ["Tl", "4g", 0, 0.3316, 0], ["Y", "2d", 0, 0.5, 0.5], ["Ac", "4h", 0, 0.1664, 0.5], ["Se", "4i", 0.2596, 0, 0.7198], ["Se", "8j", 0.2281, 0.3435, 0.7142]], "relaxed_in": "r²SCAN+rVV10", "starting_structure": "a calculated one from the Alexandria database"}, "values": {"mean_charges_e": {"Tl": 0.56, "Y": 1.96, "Ac": 1.99, "Se": -1.27}, "mean_basin_volumes_Å3": {"Tl": 32.4, "Y": 15.7, "Ac": 25.8, "Se": 36.7}}, "ground_state": {"method": "r²SCAN+rVV10", "program": "our DFT code", "energy_above_hull_meV_per_atom": 31, "magnetic_order": "none"}, "run_times": {"this_property": ["Our DFT code, r²SCAN+rVV10 single point with Bader charges (12 atoms, 96 k-points): 27 s on 16 vCPUs (Intel Xeon)."]}}